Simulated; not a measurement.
{"formula": "Lu2WO6", "space_group": "P2/c", "property": "surface energy and band edges", "of": {"face": "(0 1 3)", "termination": "half a plane of O, with O at 0.41 Å beneath it as cut"}, "method": {"name": "r²SCAN on a slab, with HSE06 for the band edges that are marked so", "program": "dft", "known_error": "In our tests on ten faces, ionisation energies were on average 0.4 eV off in HSE06 and 0.8 in r²SCAN, and up to 1.1 and 1.7 too low (MgO), and seven faces' affinities 0.3 and 0.4 eV off on average, and up to 0.9 and 1.2; the surface energy is untested."}, "notes": ["The band edges are the crystal's own, and leave out the face's states in the gap.", "The cut leaves half of one plane on each side, and a face that ends in a whole plane can have very different values.", "The cut breaks 13.9 Lu–O (2.19 to 2.37 Å) and 2.8 W–O (1.95 to 2.06 Å) bonds per nm², for the two new faces together.", "The slab is bare and stoichiometric. A learned potential (PET-OMat) chose its cut and starting positions, from which r²SCAN relaxed it, with its middle held. A reconstruction may have been missed.", "The remaining notes are on the crystal's structure and ground state.", "In a wide-gap oxide of Ti, V, Nb, Ta, Mo or W, the gap in r²SCAN is typically 0 to 15% below the measured edge of absorption, by our tests.", "With spin–orbit coupling a gap in r²SCAN is usually too narrow, so it needn't be nearer the real one than the gap without."], "caution": "The crystal's structure or ground state is in some doubt; see the notes after the results.", "structure": {"cell": {"a": 7.536, "b": 5.258, "c": 11.195, "beta": 104.74}, "sites": [["Lu", "2e", 0, 0.1833, 0.25], ["Lu", "2f", 0.5, 0.2395, 0.25], ["Lu", "4g", 0.2963, 0.3167, 0.9213], ["W", "4g", 0.2213, 0.2438, 0.6132], ["O", "4g", 0.012, 0.142, 0.8863], ["O", "4g", 0.1326, 0.3466, 0.4499], ["O", "4g", 0.2105, 0.4827, 0.2291], ["O", "4g", 0.2894, 0.036, 0.7744], ["O", "4g", 0.3476, 0.0332, 0.0696], ["O", "4g", 0.4396, 0.4588, 0.604]], "relaxed_in": "r²SCAN", "starting_structure": "a measured one from the Crystallography Open Database", "slab": {"atoms": 216, "thickness_A": 17.9, "surface_cell": {"a": 7.54, "b": 19.34, "gamma": 98.5}}}, "values": {"surface_energy_J_per_m2": 1.03, "ionisation_energy_eV": 7.12, "electron_affinity_eV": 3.58, "ionisation_energy_hse06_eV": 7.97, "electron_affinity_hse06_eV": 3.24, "gap_at_face_eV": 2.99, "filled_surface_states_above_valence_top_eV": 0.55, "tensile_surface_stress_averaged_over_directions_N_per_m": 2.4, "outer_atoms_move_out_from_slab_middle_A": {"O": 0.21}}, "ground_state": {"method": "r²SCAN", "program": "dft", "energy_above_hull_meV_per_atom": 0, "magnetic_order": "none"}, "notes_on_the_results": {"notes": ["The values leave out spin–orbit coupling, which takes the crystal's gap from 3.54 to 3.38 eV, and can move both band edges.", "The remaining notes are on the crystal's structure and ground state.", "Learned potentials relaxed some other structures of this formula and put them higher, and DFT didn't calculate them, so one may still be lower.", "The ground state's band edges weren't searched for again with spin–orbit coupling, so its gap with that may be too wide."]}, "run_times": {"this_property": ["The learned potential PET-OMat, first guess at the structure, which DFT may not use (36 atoms): 8 s on 4 vCPUs (AMD EPYC).", "The learned potential PET-OMat, screening and relaxations of candidate slabs, 4 runs: from 2.2 min (at most 128 atoms, 1 face) to 14 min (at most 128 atoms, 14 faces) on 16 vCPUs, summing to 26 min.", "r²SCAN relaxation in a fixed cell, 6 runs (cell with vacuum): from 75 s (72 atoms, 6 k-points, 8 steps) to 4.1 min (144 atoms, 6 k-points, 8 steps) on 16 vCPUs (AMD EPYC), summing to 16 min.", "r²SCAN single point, 10 runs: from 19 s (72 atoms, 18 k-points) to 3.7 min (216 atoms, 6 k-points, cell with vacuum) on 16 vCPUs, summing to 14 min.", "r²SCAN single point, 2 runs (36 atoms): 37 s (32 k-points) and 38 s (54 k-points) on 4 vCPUs.", "r²SCAN single point with band energies, 3 runs (cell with vacuum): from 2.4 min (108 atoms, 8 k-points, bands at 22 k-points) to 9.7 min (216 atoms, 6 k-points, bands at 11 k-points) on 16 vCPUs (AMD EPYC), summing to 18 min.", "r²SCAN single point with band energies, 2 runs (36 atoms, bands at 1 k-point): 22 s (12 k-points) and 25 s (18 k-points) on 4 vCPUs (AMD EPYC).", "HSE06 single point with band energies (36 atoms, 12 k-points, bands at 3 k-points): 68 s on 16 vCPUs (Intel Xeon Platinum 8488C).", "HSE06 single point, 3 runs (cell with vacuum): from 42 min (72 atoms, 6 k-points) to 3.6 h (144 atoms, 2 k-points) on 32 vCPUs (AMD EPYC), summing to 5.1 h.", "Together these used 183 vCPU-hours.", "These runs were for 3 cuts of its faces together."]}}